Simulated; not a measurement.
{"formula": "IrCu4Zn3", "space_group": "Immm", "property": "Mössbauer parameters", "of": {"nucleus": "193Ir"}, "method": {"name": "r²SCAN", "program": "dft", "known_error": "These runs use's own PAW data, which differ from the ground state's."}, "notes": ["Spin–orbit coupling is left out, which can move the gradients at and beside Ir. In our tests it moved some heavy elements' by next to nothing, and Bi's in Bi₂Se₃ by over half."], "structure": {"cell": {"a": 3.524, "b": 3.761, "c": 15.101}, "sites": [["Ir", "2a", 0, 0, 0], ["Cu", "4i", 0, 0, 0.2468], ["Cu", "4j", 0.5, 0, 0.3711], ["Zn", "2c", 0.5, 0.5, 0], ["Zn", "4j", 0.5, 0, 0.13]], "relaxed_in": "r²SCAN", "starting_structure": "a calculated one from the Alexandria database"}, "values": {"sites": {"Ir": {"isomer_shift_mm_per_s": -0.79, "quadrupole_splitting_mm_per_s": 1.48, "Vzz_1e21_V_per_m2": 9.29, "asymmetry": 0.46, "Vzz_axis": "along a"}}}, "ground_state": {"method": "r²SCAN", "program": "dft", "energy_above_hull_meV_per_atom": 14, "magnetic_order": "none"}, "notes_on_the_results": {"notes": ["The parameters are for atoms at rest. Velocities are for the γ ray of 73 keV. The splitting has the sign of eQVzz, for the ground level's tabulated quadrupole moment Q of +751 mb (Stone, IAEA, INDC(NDS)-0833, 2021).", "By Löwdin's projections in the DFT code, Ir's d orbitals hold 8.61 electrons, and dxy + dx²−y² − (dxz + dyz)/2 − dz² is 0.00, with z along the axis of Vzz. These counts move charge from anions to cations, so they compare only between sites with like neighbours, and to about 0.03 electron. A positive imbalance makes Vzz more positive, but uneven p orbitals, which aren't counted, often outweigh it.", "The isomer shift is against Ir metal, from the density at the nucleus by a straight line that is fitted to the measured shifts of 7 sites. So few sites make the known error itself unsure, and five of them are complex ions, which we calculated in salts of our own choice."]}, "run_times": {"this_property": ["r²SCAN single point with electric field gradients (8 atoms, 4,096 k-points): 73 s on 4 vCPUs (Intel Xeon).", "r²SCAN single point with electric field gradients on a coarser k-mesh as a check (8 atoms, 1,944 k-points): 77 s on 4 vCPUs (Intel Xeon).", "r²SCAN single point (8 atoms, 1,125 k-points): 51 s on 4 vCPUs (AMD EPYC).", "Together these used 13 vCPU-minutes."]}}